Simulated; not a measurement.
{"formula": "La2Cu4GaAl3", "space_group": "P-4m2", "property": "optical response and colour of a metal", "method": {"name": "r²SCAN", "program": "dft", "known_error": "In our tests on 21 metals, its reflectance near 633 nm missed the measured one by 4 percentage points in the median, but by 19 to 28 in copper, TiN and AuAl₂, and in an earlier test by 38 in VN."}, "notes": ["The spectrum is that of independent particles, without local fields or spin–orbit coupling. The free electrons' damping isn't calculated, but taken as 0.1 eV. The transitions between bands are smeared by 0.1 eV, and their lifetimes, which would smooth peaks and dips, are left out.", "A reflectance is a flat surface's at normal incidence, and the colour is that of its mirror reflection in daylight. They and ε are means over polarisations. The film is free-standing and has that mean ε, and the sunlight is AM1.5G. The sphere is far smaller than the wavelength, and a value for a range is a mean over photon energy. The dip is the lowest clear local minimum from 390 to 750 nm, and its place is only rough.", "r²SCAN puts the filled d bands of Cu too high, so any transitions from them begin too low, in a true metal by some tenths of an eV. r²SCAN misplaces the f levels of La, so the transitions from or to them are unreliable.", "The lowest plasmon is taken as the first energy at which ε₁ rises through zero with an ε₂ under 2, or under 5 if that zero is sharp. The strongest peak of energy loss can lie far higher. Over 8 eV ε₁ often grazes zero, so the plasmon can be many eV wide, and another zero could have counted. Its energy hasn't been tested against measurement."], "structure": {"cell": {"a": 4.297, "c": 10.089}, "sites": [["La", "2g", 0, 0.5, 0.2475], ["Cu", "1a", 0, 0, 0], ["Cu", "1b", 0.5, 0.5, 0], ["Cu", "2g", 0, 0.5, 0.6294], ["Ga", "1c", 0.5, 0.5, 0.5], ["Al", "1d", 0, 0, 0.5], ["Al", "2g", 0, 0.5, 0.8774]], "relaxed_in": "r²SCAN", "starting_structure": "a calculated one from the Alexandria database"}, "values": {"unscreened_plasma_energy_of_free_electrons_eV": 4.71, "least_unscreened_plasma_energy_over_polarisations_eV": 4.0, "polarisation_of_plasmon_and_onset": "across c", "lowest_plasmon_eV": 13.19, "interband_onset_eV": null, "reflectance_percent": {"450 nm": 50, "550 nm": 51, "633 nm": 53, "650 nm": 54}, "permittivity_at_633_nm": {"ε1": -2.2, "ε2": 13}, "dip_in_reflectance": {"wavelength_nm": 470, "reflectance_percent": 48}, "interband_ε2": {"0.5 eV": 67, "0.75 eV": 39, "1 eV": 30, "1.25 eV": 23, "1.5 eV": 16, "2 eV": 13, "3 eV": 9.0, "5 eV": 8.7}, "plasmonic_quality_−ε1/ε2_at_633_nm": 0.17, "colour_CIELAB": {"L*": 76, "a*": 1, "b*": 1, "C*": 1}, "sunlight_absorbed_by_an_opaque_piece_percent": 37, "daylight_through_a_10_nm_film_percent": 32, "width_of_hyperbolic_range_eV": 0.0, "absorption_of_a_small_sphere_in_water_um2_per_um3": {"400 to 700 nm": 22, "700 to 1350 nm": 5.9}, "mean_interband_ε2_from_800_to_2500_nm": 32}, "ground_state": {"method": "r²SCAN", "program": "dft", "energy_above_hull_meV_per_atom": 62, "magnetic_order": "none"}, "notes_on_the_results": {"notes": ["The free electrons' plasma energy is 4.71 eV (5.0 across c and 4.0 along c). The plasmon is given for light polarised across c, where the crystal conducts best. That polarisation's ε₁ first rises through zero at 3.46 eV, but with an ε₂ of 6.2 that is too damped to count as a plasmon. The lowest zero that is sharp, or has little loss, is the plasmon at 13.19 eV.", "Up to 8 eV, the mean ε₂ of the transitions between bands has a local peak of 10 at 4.2 eV. For light polarised across c, the ε₂ of the transitions between bands is already over 1 at 0.3 eV, the lowest energy that is looked at, so no onset is given. A clear window, in which it stays under 1 just above the plasmon, is looked for only where the plasmon lies under 5 eV.", "At 633 nm, depending on the polarisation, it reflects 51% across c and 56% along c, a contrast of 5 points.", "Between 0.5 and 5 eV, a small sphere of it in water absorbs with its most prominent peak at 3.29 eV, where its cross-section for each volume is 44 μm² per μm³ and ε is −1.6 + 6.5i for the polarisation that absorbs most. By 5 eV that cross-section has risen further, to 56. The sphere's plasmon needs ε₁ near −3.5 and a small ε₂.", "From 2.18 eV to 2.93 eV, ε₁ is negative for one polarisation and positive for another, and that is the widest of several such stretches. But to count as hyperbolic it has to be larger in size than ε₂ in both, and no such range is 0.05 eV wide. Within that stretch it comes nearest at 2.56 eV, where ε is −4.6 + 12i across c and 3.1 + 10i along c."]}, "run_times": {"this_property": ["r²SCAN single point with independent-particle optics (10 atoms, 294 k-points, 147-point k-mesh for the optics, 142 bands, k·p interpolation between the k-points): 82 s on 4 vCPUs (AMD EPYC)."]}}